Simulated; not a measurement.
{"formula": "Sn2P2S6", "space_group": "Pc", "property": "pair of antisites", "of": {"defect": "P and S on each other's sites", "charge": 0}, "method": {"name": "r²SCAN supercell, relaxed in a fixed cell", "program": "dft", "known_error": "It wasn't checked against measurement; in our tests larger cells changed it by up to 0.52 eV, and may change it by more where the two atoms aren't neighbours or leave their sites."}, "notes": ["Two nearby atoms of unlike elements, from among P and S, were exchanged in a supercell of 60 atoms that repeats every 10.0 Å, and all atoms were relaxed in the fixed cell.", "Only the neutral defect was calculated, though in a crystal with a gap a charged one may cost less.", "An element's sites are numbered in the order in which the structure lists them.", "The values leave out spin–orbit coupling.", "The remaining notes are on the crystal's structure and ground state.", "The gap in r²SCAN is typically 20 to 30% too narrow, by our tests."], "caution": "The crystal's structure or ground state is in some doubt; see the notes after the results.", "structure": {"cell": {"a": 6.601, "b": 7.577, "c": 11.885, "beta": 123.88}, "sites": [["Sn", "2a", 0, 0.1042, 0], ["Sn", "2a", 0.4599, 0.3623, 0.5175], ["P", "2a", 0.08, 0.3628, 0.6414], ["P", "2a", 0.3289, 0.1435, 0.7708], ["S", "2a", 0.101, 0.0527, 0.2494], ["S", "2a", 0.3121, 0.4507, 0.1524], ["S", "2a", 0.4889, 0.0681, 0.6723], ["S", "2a", 0.5569, 0.2309, 0.9612], ["S", "2a", 0.8575, 0.2513, 0.4562], ["S", "2a", 0.905, 0.4525, 0.726]], "relaxed_in": "r²SCAN", "starting_structure": "a measured one from the Crystallography Open Database"}, "values": {"energy_to_exchange_two_nearby_atoms_eV": 3.42}, "ground_state": {"method": "r²SCAN", "program": "dft", "energy_above_hull_meV_per_atom": 0, "magnetic_order": "none"}, "notes_on_the_results": {"notes": ["The cheapest pair is P2–S3 (2.05 Å), whose exchange takes 3.42 eV.", "The mean distance to the atoms that were nearest to each site goes from 2.08 to 2.12 Å with S on P2's site (2 P and 2 S, which end at 2.01 to 2.34 Å) and from 2.05 to 2.09 Å with P on S3's site (1 S).", "The crystal's gap in r²SCAN is 2.38 eV, and the swap leaves no level deep in it, and no free electrons or holes. Its filled levels lie up to about 0.2 eV above the valence band.", "A learned potential (PET-OMat) gave DFT its first guesses, and found no other low minimum by pushing the atoms around this pair, leaving aside any in which it goes back. Also relaxed: P1–S2 (2.03 Å), 0.11 eV higher; P2–S4 (2.01 Å), 0.17 eV higher; P2–S1 (2.03 Å), 0.20 eV higher; P1–S5 (2.03 Å), 0.21 eV higher; P1–S6 (2.03 Å), 0.27 eV higher; P1–S3 (3.36 Å), 0.39 eV higher; P2–S2 (3.36 Å), 0.43 eV higher; P1–S1 (3.37 Å), 0.50 eV higher; P2–S5 (3.37 Å), 0.55 eV higher; P2–S6 (3.45 Å), 0.58 eV higher; P1–S4 (3.47 Å), 0.59 eV higher. The relaxation kept any symmetry that the pair has, which may be all that stops its atoms from going back.", "The remaining notes are on the crystal's structure and ground state.", "Its volume ends 8% larger than in the measured structure from which it began, which is beyond the usual error."]}, "run_times": {"this_property": ["The learned potential PET-OMat, relaxations of a supercell with an antisite pair (60 atoms, 12 defect positions): 72 s on 16 vCPUs (AMD EPYC).", "r²SCAN relaxation in a fixed cell, 13 runs (60 atoms, 4 k-points): from 20 s (7 steps) to 35 s (10 steps) on 16 vCPUs (AMD EPYC), summing to 6.0 min.", "r²SCAN single point, 26 runs (60 atoms): from 18 s (4 k-points, spin-polarised) to 27 s (18 k-points) on 16 vCPUs (AMD EPYC), summing to 9.3 min.", "r²SCAN single point, 2 runs (20 atoms): 14 s (12 k-points) and 37 s (54 k-points) on 4 vCPUs (AMD EPYC).", "Together these used 4.5 vCPU-hours.", "Its runs, timed or not, include those on the perfect crystal."]}}